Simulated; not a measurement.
{"formula": "CaRhTeO6", "space_group": "P312", "property": "lattice thermal conductivity", "of": {"temperature_K": 600}, "method": {"name": "the phonons' Boltzmann equation with three-phonon, four-phonon and isotope scattering but none by spins, and wave-like tunnelling between branches, on forces from r²SCAN", "program": "The DFT code, phono3py 4.13 and FourPhonon 1.3, with our own scripts for the force constants", "known_error": "Our test against measurement left out runs that failed such a check."}, "notes": ["The crystal is taken as perfectly ordered, and any mixing of its elements on one kind of site, as in a solid solution, would usually lower the conductivity, and greatly if their masses differ widely.", "Wavevectors q are in the reciprocal axes of the conventional cell.", "The values leave out spin–orbit coupling.", "The remaining notes are on the crystal's structure and ground state.", "The magnetic orders were compared without spin–orbit coupling, which is strong on Rh, and can change which is lowest.", "r²SCAN can choose the wrong magnetic order, or give one to a crystal that really has none."], "caution": "Some of these results are doubtful; see the notes after them.", "structure": {"cell": {"a": 5.178, "c": 5.021}, "sites": [["Ca", "1a", 0, 0, 0], ["Rh", "1d", "1/3", "2/3", 0.5], ["Te", "1f", "2/3", "1/3", 0.5], ["O", "6l", 0.3694, 0.0073, 0.7133]], "relaxed_in": "r²SCAN", "starting_structure": "a calculated one, made by putting other elements into a structure from the Materials Project or the Crystallography Open Database and relaxing it with the learned potential PET-OMat"}, "values": {"conductivity_W_per_m_K": null}, "ground_state": {"method": "r²SCAN", "program": "dft", "energy_above_hull_meV_per_atom": 15, "magnetic_order": "ferromagnetic", "kind_of_order_is_decided_in_this_method": false}, "notes_on_the_results": {"notes": ["The conductivity isn't settled, since the fitted force constants miss the cubic forces by 35.0%, where the limit is 25%. That is a failure of the fit, which in a magnet or a metal can come of the electrons changing their state as the atoms move.", "Its phonons' widths are on average 34.8% of their frequencies, counting none as over 100%, where we trust this perturbation theory only up to 8%. The solution itself came to 1.00 W/(m K), as a mean over directions. That and the figures below may be far off, and count as no values. In our tests, crystals that were too anharmonic mostly came out at 0.4 to 0.9 times their measured conductivities, but CuI at 4 times. The force constants were fitted to the forces in 158 randomly displaced supercells, without the long-range forces of Born charges, for which the crystal's gap in r²SCAN is too narrow.", "By direction, the solution came to 1.11 W/(m K) in the plane of a and b, and 0.78 along c.", "The forces are those of the ferromagnetic state that was calculated, at 0 K. Its spins then have less symmetry than the crystal, so the fit averages the force constants over their domains, and misses the harmonic forces by 8.2%. Heat that the spins carry is left out, and so is their scattering of phonons. That scattering would lower the lattice's part, above all where the spins are disordered. In our test at 300 K, MnF₂, MnO and MnTe, and NiO and Fe₂O₃ with a U, came out at 0.7 to 1.4 times their measured conductivities, but Cr₂O₃ at 3.4 times.", "The heat capacity is 2.96 MJ/(m³ K). In displacements as large as classical thermal motion's, the cubic forces are 25% of the harmonic ones. The strongest bonds set that figure, which says little of a loosely held atom. Over all the modes, most of which carry little heat, the phonons' widths are on average 34.8% of their frequencies. Four-phonon collisions make 3% of the scattering of those that carry the heat.", "Half of the heat is carried by phonons below 57 cm⁻¹, and nine tenths below 317, in a spectrum that reaches 690. Half is carried by free paths of over 2.4 nm, in modes that hold 0.49% of the heat capacity. Half is carried by phonons that are faster than 3.0 km/s, and half by those that live longer than 0.73 ps. These medians follow whichever modes still carry the heat, so more scattering can raise them.", "By frequency, in steps of 50 cm⁻¹ from zero, the shares of the heat are 43, 31, 4, 6, 3, 3, 4, 1 and 2%, with 4% above 450. By branch, counted from the lowest at each wavevector, the first 6 carry 14, 28, 32, 3, 2 and 2%, and the other 21 together 19%.", "These are the 8 modes with the largest shares of the heat on this mesh of 1,331 wavevectors, each with its number of equivalent wavevectors, its frequency, speed and lifetime, and their joint share: branch 3 at q = (0, 0, 1/11), ×2, 28 cm⁻¹, 4.5 km/s, 16 ps, 10.3%; branch 1 at q = (0, 0, 1/11), ×2, 8 cm⁻¹, 4.2 km/s, 9.4 ps, 5.1%; branch 2 at q = (1/11, 0, 0), ×6, 25 cm⁻¹, 3.5 km/s, 4.3 ps, 5.0%; branch 3 at q = (1/11, 0, 0), ×6, 46 cm⁻¹, 6.7 km/s, 1.0 ps, 4.4%; branch 3 at q = (1/11, 0, 1/11), ×12, 52 cm⁻¹, 6.0 km/s, 0.71 ps, 4.2%; branch 2 at q = (1/11, 0, 1/11), ×12, 29 cm⁻¹, 2.9 km/s, 2.4 ps, 3.3%; branch 1 at q = (1/11, 0, 1/11), ×12, 23 cm⁻¹, 3.4 km/s, 1.6 ps, 3.0%; branch 3 at q = (1/11, 0, 2/11), ×12, 66 cm⁻¹, 4.5 km/s, 0.96 ps, 2.5%. The modes nearest Γ also stand for the longer waves that the mesh misses, so their shares, and those of the lowest frequencies, depend on the mesh.", "It would be 1% higher without four-phonon scattering, the same with one isotope of each element, and the same by relaxation times, which treat every collision as resisting the flow. Tunnelling between modes gives 69% of it, or 0.69 W/(m K), which is left out of the shares of the heat above. Our own correction for the longest sound waves, which phono3py's mesh samples poorly, gives 5% of the conductivity. In grains of 100 nm, whose walls scatter every phonon, it is 0.97 W/(m K), or 97% as much. That includes 0.69 W/(m K) of tunnelling, which was calculated again with the walls' scattering added to the modes' widths. Of the heat in those grains, tunnelling aside, half is carried below 66 cm⁻¹ and nine tenths below 326, and the lowest three branches carry 72%. With tunnelling, the conductivity within such a grain is 1.10 W/(m K) along a, 1.10 along b and 0.70 along c. Tunnelling isn't calculated again for the mean values without four-phonon scattering and with one isotope of each element, but is held at 0.69 W/(m K).", "By the fitted force constants, the lowest optical mode at Γ is 174 cm⁻¹, moving the atoms mostly along c, with 36% of its kinetic energy on Rh, 28% on Te, 21% on O and 15% on Ca; and the lowest mode of the waves that double the cell, at M, is 54 cm⁻¹, with 61% of its kinetic energy on Te and 30% on Rh. A mode can be low because its atoms are heavy, so these shares needn't show which atom is held most loosely.", "At 600 K its phonons are strongly damped. Heat then also shifts their frequencies, which is left out, and can change the value by a third or more.", "A separate calculation of its harmonic spectrum, by frozen waves, found no imaginary mode at its own wavevectors.", "The remaining notes are on the crystal's structure and ground state.", "The magnetic order is undecided, since the lowest states are too close to rank with confidence.", "A distortion to a lower symmetry strains the crystal by up to 1.2% and shifts atoms by up to 0.05 Å, which is averaged out in the structure that is given.", "Without a U, the gap in r²SCAN of a compound with moments on an open d shell can be several times too narrow."]}, "run_times": {"this_property": ["Drawing of randomly displaced supercells: 1 s on 4 vCPUs (AMD EPYC).", "r²SCAN single point, 162 runs (spin-polarised): from 22 s (27 atoms, 60 k-points) to 2.8 min (45 atoms, 84 k-points) on 16 vCPUs, summing to 2.6 h.", "phono3py and FourPhonon, phonon Boltzmann transport with three-phonon scattering and randomly sampled four-phonon processes, after a fit of force constants to given forces (9 atoms, 1,331 three-phonon q-points): 5.7 min on 16 vCPUs (AMD EPYC).", "Together these used 43 vCPU-hours."]}}